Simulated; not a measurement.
{"formula": "SrFeP2O7", "space_group": "P2_1/c", "property": "band gap", "method": {"name": "HSE06, without phonons or spin–orbit coupling", "program": "dft", "known_error": "In our tests on 44 magnetic insulators of 3d metals, HSE06 missed the measured gap, mostly an edge of absorption, by 0.7 eV on average, and was usually too wide."}, "notes": ["Excitations within a partly filled d shell can absorb light far below this gap.", "Coordinates of k are in the reciprocal axes of the conventional cell.", "The remaining notes are on the crystal's structure and ground state.", "r²SCAN+U can choose the wrong magnetic order, or give one to a crystal that really has none."], "structure": {"cell": {"a": 5.378, "b": 8.264, "c": 13.79, "beta": 112.6}, "sites": [["Sr", "4e", 0.0644, 0.161, 0.2782], ["Fe", "4e", 0.4262, 0.1498, 0.6055], ["P", "4e", 0.2056, 0.6995, 0.0188], ["P", "4e", 0.4129, 0.5366, 0.6644], ["O", "4e", 0.0615, 0.1687, 0.4703], ["O", "4e", 0.1985, 0.6839, 0.9078], ["O", "4e", 0.2819, 0.6197, 0.7318], ["O", "4e", 0.2857, 0.0602, 0.7943], ["O", "4e", 0.2865, 0.6144, 0.5489], ["O", "4e", 0.3266, 0.1397, 0.151], ["O", "4e", 0.4322, 0.5976, 0.0977]], "relaxed_in": "r²SCAN+U (U = 2.5 eV on Fe)", "starting_structure": "a measured one from the Crystallography Open Database"}, "values": {"band_gap_eV": 4.23, "gap_type": "indirect, but nearly direct", "valence_top_at": "zone-boundary point k = (0, 0.5, 0)", "conduction_bottom_at": "zone-boundary point k = (0.5, 0.5, 0)", "least_direct_gap_eV": 4.24, "least_direct_gap_at": "Γ", "sizes_of_the_largest_moments_within_atomic_spheres_μB": {"Fe": 3.41}}, "ground_state": {"method": "r²SCAN+U", "program": "dft", "energy_above_hull_meV_per_atom": 0, "band_gap_eV": 3.47, "magnetic_order": "antiferromagnetic"}, "run_times": {"this_property": ["HSE06 single point with band energies (44 atoms, 18 k-points, bands at 2 k-points, spin-polarised): 2.1 min on 32 vCPUs (AMD EPYC)."]}}